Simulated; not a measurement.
{"formula": "VMnRh6", "space_group": "P4/mmm", "property": "relaxed structure and formation energy", "method": {"name": "r²SCAN", "program": "dft", "known_error": "On magnetic metals in our tests, it missed measured formation enthalpies by 0.08 eV per atom and volumes by 2% on average. Its competing phases and elements may have used any of our builds. Put on one zero, their energies agreed within 0.13 meV per atom in nine of ten, but about one magnetic run in fifty ended in another state."}, "notes": ["A learned potential took the relaxation's first steps, and DFT finished it. No distortion of lower symmetry was looked for, except any that an order of spins or orbitals brings, so the crystal may be unstable against one.", "The hull is built from a list of measured and predicted phases of these elements, in the same method. Most of those were relaxed by a learned potential and then loosely by DFT, which in a few left the potential's cell as it was.", "In our tests the cohesive energies of 22 transition metals missed by 0.4 eV per atom on average, and a compound carries its elements' errors in proportion.", "The states at the Fermi level are averaged over about 0.1 eV.", "A label such as Rh1 counts that element's sites, in the structure's order.", "The formation energy is relative to bcc V, antiferromagnetic δ-Mn (lower in r²SCAN than its usual form) and fcc Rh.", "Our list of phases has no other structure of this formula, so none was compared.", "r²SCAN can give a metal moments that are too large, or that the real one lacks, and can choose the wrong order."], "caution": "Some of these results are doubtful; see the notes after them.", "values": {"formation_energy_eV_per_atom": -0.331, "energy_above_hull_meV_per_atom": 0, "cohesive_energy_eV_per_atom": 5.4, "band_gap_eV": 0.0, "states_at_fermi_level_per_eV_per_atom": 0.89, "unenhanced_sommerfeld_coefficient_mJ_per_K2_per_mol_of_atoms": 2.09, "density_g_per_cm3": 11.05, "volume_Å3_per_atom": 13.59, "magnetic_order": "antiferromagnetic", "kind_of_order_is_decided_in_this_method": false, "net_moment_μB_per_formula_unit": 0.0, "dimensions_of_bonding": 3, "is_polar": false, "nearest_neighbours_Å": {"Rh–Rh": 2.64, "V–Rh": 2.64, "Mn–Rh": 2.68}, "neighbours": {"V": "12 Rh (8 at 2.64 and 4 at 2.68 Å) [cuboctahedron]", "Mn": "12 Rh (4 at 2.68 and 8 at 2.71 Å) [cuboctahedron]", "Rh1": "8 Rh at 2.64 Å and 4 V at 2.68 Å [cuboctahedron]", "Rh2": "4 Mn at 2.68 Å and 8 Rh at 2.71 Å [cuboctahedron]", "Rh3": "2 V at 2.64 Å, 8 Rh (2 at 2.64, 4 at 2.68 and 2 at 2.71 Å) and 2 Mn at 2.71 Å [cuboctahedron]"}, "shortest_distances_of_other_pairs_Å": {"V–V": 3.79, "Mn–Mn": 3.79, "V–Mn": 3.79}, "lowest_mixture_of_other_formulas": [{"formula": "VRh3", "space_group": "P6_3/mmc", "share_of_atoms": 0.5, "formation_energy_eV_per_atom": -0.424, "structure_is_from": "the Materials Project"}, {"formula": "MnRh7", "space_group": "Fm-3m", "share_of_atoms": 0.333, "formation_energy_eV_per_atom": -0.129, "structure_is_by_analogy": true}, {"formula": "MnRh", "space_group": "Pm-3m", "share_of_atoms": 0.167, "formation_energy_eV_per_atom": -0.42, "structure_is_from": "the Materials Project"}], "energy_above_that_mixture_meV_per_atom": -6}, "structure": {"cell": {"a": 3.787, "c": 7.579}, "sites": [["V", "1a", 0, 0, 0], ["Mn", "1b", 0, 0, 0.5], ["Rh", "1c", 0.5, 0.5, 0], ["Rh", "1d", 0.5, 0.5, 0.5], ["Rh", "4i", 0, 0.5, 0.2433]], "relaxed_in": "r²SCAN", "before_relaxation": {"source": "a calculated one from the Alexandria database", "space_group": "P4/mmm", "cell": {"a": 3.815, "c": 7.631}, "sites": [["V", "1a", 0, 0, 0], ["Mn", "1b", 0, 0, 0.5], ["Rh", "1c", 0.5, 0.5, 0], ["Rh", "1d", 0.5, 0.5, 0.5], ["Rh", "4i", 0, 0.5, 0.2455]]}}, "notes_on_the_results": {"notes": ["The VRh₃ in the mixture lies 9 meV per atom below a measured form, which is in space group Pm-3m (COD 1523066).", "The magnetic order is undecided, since the lowest states are too close to rank with confidence."]}, "run_times": {"relaxation_and_ground_state": ["The learned potential PET-OMat, first guess at the structure, which DFT may not use (8 atoms): 10 s on 4 vCPUs (AMD EPYC).", "r²SCAN single point, 7 runs (spin-polarised): from 8 s (8 atoms, 72 k-points) to 25 s (8 atoms, 784 k-points) on 4 vCPUs (AMD EPYC), summing to 2.0 min.", "r²SCAN single point, 7 runs (spin-polarised): from 11 s (16 atoms, 243 k-points, light settings) to 35 s (32 atoms, 108 k-points, light settings) on 16 vCPUs (AMD EPYC), summing to 2.4 min.", "r²SCAN relaxation (8 atoms, 384 k-points, spin-polarised, 5 steps): 12 s on 16 vCPUs (AMD EPYC).", "r²SCAN single point with band energies (16 atoms, 392 k-points, bands at 111 k-points, spin-polarised): 39 s on 16 vCPUs (AMD EPYC).", "Together these used 60 vCPU-minutes."]}}